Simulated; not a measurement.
{"formula": "Mg2IrCu3", "space_group": "R-3m", "property": "plasma frequency and Fermi velocity", "method": {"name": "r²SCAN", "program": "The DFT code and BoltzTraP2 26.3.1", "known_error": "In our tests on 28 metals, its plasma frequencies missed the measured ones by 13% in the median and were mostly too high, most of all in the magnets Fe and FeSn, at 1.7 and 2.6 times the measured."}, "notes": ["BoltzTraP2 interpolated the bands from 288 irreducible k-points. The sums over the Fermi surface are at 300 K, without spin–orbit coupling. The plasma frequency is Drude's, unscreened. All electrons are taken to have one mean free path λ, which isn't calculated. Correlations that make electrons heavier are left out."], "values": {"plasma_frequency_eV": 4.68, "rms_fermi_velocity_1e5_m_per_s": 5.36, "resistivity_times_mean_free_path_1e-16_ohm_m2": 12.4, "lowest_plasma_frequency_eV": 4.31, "highest_plasma_frequency_eV": 4.86, "resistivity_times_mean_free_path_along_best_axis_1e-16_ohm_m2": 11.6, "resistivity_times_mean_free_path_along_worst_axis_1e-16_ohm_m2": 14.3}, "structure": {"cell": {"a": 4.82, "c": 12.933}, "sites": [["Mg", "6c", 0, 0, 0.372], ["Ir", "3a", 0, 0, 0], ["Cu", "9d", 0.5, 0, 0.5]], "relaxed_in": "r²SCAN", "starting_structure": "a calculated one from the Alexandria database"}, "ground_state": {"method": "r²SCAN", "program": "dft", "energy_above_hull_meV_per_atom": 0, "magnetic_order": "none"}, "notes_on_the_results": {"notes": ["The plasma frequency is 4.86 eV in the ab plane and 4.31 along c, with a root mean square of 4.68. On their own k-mesh, these sums have 0.42 states per eV and atom at the Fermi level.", "The resistivity times λ is 11.6 × 10⁻¹⁶ Ω m² in the ab plane and 14.3 along c, with a harmonic mean of 12.4."]}, "run_times": {"this_property": ["r²SCAN single point with band energies, 3 runs (6 atoms, 8×8×8 k-mesh): from 19 s (bands at 288 k-points) to 26 s (bands at 111 k-points) on 4 vCPUs (AMD EPYC), summing to 65 s.", "BoltzTraP2, band interpolation and Boltzmann transport, 2 runs (6 atoms, 5 bands): 7 s (111 irreducible k-points) and 7 s (288 irreducible k-points) on 4 vCPUs (AMD EPYC).", "Together these used 5.3 vCPU-minutes."]}}